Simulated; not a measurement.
{"formula": "Na2WO4", "space_group": "Fd-3m", "property": "large polarons", "method": {"name": "r²SCAN, by Fröhlich's model and Feynman's solution of it, from the band masses, the Born charges and the vibrations at Γ", "program": "dft", "known_error": "In our tests on six simple semiconductors and halides, the electrons' coupling lay within 20% of the value that follows from measurements in five (listed by Devreese, arXiv:cond-mat/0004497) and was half of it in CuCl (whose measured phonon we took from memory), and holes, edges of d or f bands and compounds of Pb, Bi or Po weren't tested."}, "notes": ["Spin–orbit coupling is left out. Where an edge is made of the levels of W, other than s levels, it can change that carrier's mass severalfold, and the other values change with the mass.", "Masses are in electron masses, at the polar phonons' energy from each band edge, and α is the Fröhlich coupling. The model leaves out short-range forces, which can trap a carrier whatever its α.", "Here k is in the reciprocal vectors of the cell that is given.", "The remaining notes are on the crystal's structure and ground state.", "In a wide-gap oxide of Ti, V, Nb, Ta, Mo or W, the gap in r²SCAN is typically 0 to 15% below the measured edge of absorption, by our tests."], "caution": "The crystal's structure or ground state is in some doubt; see the notes after the results.", "structure": {"origin_choice": 2, "cell": {"a": 9.089}, "sites": [["Na", "16c", 0, 0, 0], ["W", "8b", 0.375, 0.375, 0.375], ["O", "32e", 0.2617, 0.2617, 0.2617]], "relaxed_in": "r²SCAN", "starting_structure": "a measured one from the Crystallography Open Database"}, "values": {"electron_frohlich_coupling": 7.77, "electron_polaron_binding_meV": null, "electron_polaron_mass_m_e": null, "hole_frohlich_coupling": 7.39, "hole_polaron_binding_meV": null, "hole_polaron_mass_m_e": null, "mean_longitudinal_polar_phonon_meV": 53}, "ground_state": {"method": "r²SCAN", "program": "dft", "energy_above_hull_meV_per_atom": 0, "magnetic_order": "none"}, "notes_on_the_results": {"notes": ["ε∞ is 2.73 and ε₀ is 5.64, and 1/ε∞ − 1/ε₀, as a mean over directions, is 0.189. The longitudinal polar modes that screen most lie between 31 and 112 meV. One mean stands for them only roughly.", "Electrons, at a point near k = (0.59, 0, 0): the conductivity mass is 5.8, and α uses ⟨√m⟩² = 6.2. Summed over the polar modes, α is 7.77, and with a mean phonon of 53 meV the length √(ħ/2mω) is 3.4 Å. The polaron is bound by 494 meV, and its mass is 210. The polaron's binding and mass count as no value, since so strongly coupled a carrier may well trap itself and hop, which a large polaron's model doesn't describe. At Γ the conduction bands are within 0.04 eV of this edge, which a parabola with that conductivity mass wouldn't be, so the electrons' values are rough.", "Holes, at Γ: the conductivity mass is 5.5, and α uses ⟨√m⟩² = 5.6, over 3 bands. Summed over the polar modes, α is 7.39, and with a mean phonon of 53 meV the length √(ħ/2mω) is 3.6 Å. The polaron is bound by 461 meV, and its mass is 110. The bands' mixing, which is left out, would make the polaron heavier. The polaron's binding and mass count as no value, since so strongly coupled a carrier may well trap itself and hop, which a large polaron's model doesn't describe.", "The remaining notes are on the crystal's structure and ground state.", "Learned potentials relaxed some other structures of this formula and put them higher, and DFT didn't calculate them, so one may still be lower."]}, "run_times": {"this_property": ["r²SCAN DFPT Γ-point phonons, permittivity and Born charges with their ground state (14 atoms, 4×4×4 k-mesh, further k-points of its own for the field's response): 51 s on 4 vCPUs (Intel Xeon 6975P-C).", "r²SCAN single point with band energies, 6 runs (14 atoms, 4×4×4 k-mesh): from 4 s (bands at 1 k-point) to 11 s (bands at 49 k-points) on 4 vCPUs (AMD EPYC), summing to 44 s.", "Together these used 6.3 vCPU-minutes."]}}